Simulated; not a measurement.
{"formula": "Sr6PdAu3", "space_group": "P2_1/m", "property": "orbital make-up of the electronic states", "method": {"name": "r²SCAN, with Löwdin's projections of the states", "program": "our DFT code", "known_error": "In our tests on 61 crystals, our DFT code and VASP agreed within 0.05 eV on a centre and 1 point on a share nine times in ten, but another choice of orbitals often changes a share by 10 to 60% of itself, and typically moves a centre by 0.1 eV, or by 0.3 for an early metal's d and 0.7 for a metal's p."}, "notes": ["Our DFT code projects the states on free atoms' orbitals, made orthogonal by Löwdin's method, and our own script averages over energy, so counts and shares are approximate.", "A shell's centre is the mean energy of the middle 80% of its filled states, over all its element's atoms, and its marks are the means around their 10% and 90% points. Its count includes its share of the bonds, so a formally empty shell has one too.", "Energies are from the Fermi level, and states are counted down to −12 eV. A shell may have gaps between its marks, so its centre is a mean and needn't be a level. Weight in a distant band can pull a mark far out, and the centre too.", "Densities of states are of both spins, and are converged to about 5%, except beside narrow peaks and in dips. Those at the Fermi level are averaged over about 0.1 eV, so beside a steep edge they take in its tail.", "The rest of the states lies in shells that aren't named, such as most elements' outer s, or in no orbital, as between the atoms. Most metals' empty p shells aren't projected on, so their neighbours' counts and shares take in part of that weight.", "The empty d shell of Sr is projected on for the shares, and not for the counts.", "The d shell of Sr is wide enough to take in part of the neighbours' states, so its weight at the Fermi level can be too high.", "These states are calculated without spin–orbit coupling, which would split Au 5d."], "values": {"filled_shells": {"Pd 4d": {"electrons_per_atom": 9.7, "centre_eV": -2.67, "lower_mark_eV": -3.1, "upper_mark_eV": -2.4}, "Au 5d": {"electrons_per_atom": 9.9, "centre_eV": -4.75, "lower_mark_eV": -5.2, "upper_mark_eV": -4.2}}, "states_at_the_fermi_level_per_eV_per_atom": 0.67, "mean_states_per_eV_per_atom_in_ranges_from_the_fermi_level": {"−1.5 to 0 eV": 0.43, "−0.3 to 0 eV": 0.51, "0 to 0.3 eV": 0.72, "0 to 1.5 eV": 0.92}, "shares_at_the_fermi_level_percent": {"Sr 4d": 62, "Au 5d": 2, "Pd 4d": 2, "the rest": 34}, "states_at_the_fermi_level_per_eV_per_atom_of_its_element": {"Sr 4d": 0.69, "Pd 4d": 0.12, "Au 5d": 0.042}}, "structure": {"cell": {"a": 11.748, "b": 4.415, "c": 14.286, "beta": 111.78}, "sites": [["Sr", "2e", 0.0184, 0.25, 0.3909], ["Sr", "2e", 0.0644, 0.25, 0.9068], ["Sr", "2e", 0.3996, 0.25, 0.5843], ["Sr", "2e", 0.6515, 0.25, 0.8974], ["Sr", "2e", 0.6611, 0.25, 0.201], ["Sr", "2e", 0.7436, 0.25, 0.677], ["Pd", "2e", 0.4205, 0.25, 0.2754], ["Au", "2e", 0.1593, 0.25, 0.1505], ["Au", "2e", 0.4106, 0.25, 0.9676], ["Au", "2e", 0.8053, 0.25, 0.4721]], "relaxed_in": "r²SCAN", "starting_structure": "a calculated one from the Alexandria database"}, "ground_state": {"method": "r²SCAN", "program": "our DFT code", "energy_above_hull_meV_per_atom": 58, "magnetic_order": "none"}, "notes_on_the_results": {"notes": ["Within 1.5 eV of the Fermi level the density of states, per eV and atom and averaged over about 0.1 eV, is highest (1.17) at +1.15 eV. Within 1.5 eV of the Fermi level it is lowest (0.24) at the lower end of that range."]}, "run_times": {"this_property": ["Our DFT code, r²SCAN single point with density of states, 2 runs (20 atoms, 96 k-points, 450-point k-mesh for the density of states): 3.1 to 3.3 min each on 16 vCPUs (Intel Xeon).", "Of these, the runs added for the analysis of the shells (methods run: r²SCAN) used 53 vCPU-minutes.", "Of these, the runs added for the analysis of the Fermi level (methods run: r²SCAN) used 49 vCPU-minutes.", "A calculation may also rest on runs that weren't added for it."]}}